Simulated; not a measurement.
{"formula": "Nb3S", "space_group": "I-42m", "property": "optical response and colour of a metal", "method": {"name": "r²SCAN", "program": "dft", "known_error": "In our tests on 21 metals, its reflectance near 633 nm missed the measured one by 4 percentage points in the median, but by 19 to 28 in copper, TiN and AuAl₂, and in an earlier test by 38 in VN."}, "notes": ["The spectrum is that of independent particles, without local fields or spin–orbit coupling. The free electrons' damping isn't calculated, but taken as 0.1 eV. The transitions between bands are smeared by 0.1 eV, and their lifetimes, which would smooth peaks and dips, are left out.", "A reflectance is a flat surface's at normal incidence, and the colour is that of its mirror reflection in daylight. They and ε are means over polarisations. The film is free-standing and has that mean ε, and the sunlight is AM1.5G. The sphere is far smaller than the wavelength, and a value for a range is a mean over photon energy.", "The lowest plasmon is taken as the first energy at which ε₁ rises through zero with an ε₂ under 2, or under 5 if that zero is sharp. The strongest peak of energy loss can lie far higher. Over 8 eV ε₁ often grazes zero, so the plasmon can be many eV wide, and another zero could have counted. Its energy hasn't been tested against measurement."], "values": {"unscreened_plasma_energy_of_free_electrons_eV": 2.2, "least_unscreened_plasma_energy_over_polarisations_eV": 1.86, "polarisation_of_plasmon_and_onset": "along c", "lowest_plasmon_eV": 22.1, "interband_onset_eV": null, "reflectance_percent": {"450 nm": 60, "550 nm": 60, "633 nm": 62, "650 nm": 63}, "permittivity_at_633_nm": {"ε1": -0.94, "ε2": 34}, "interband_ε2": {"0.5 eV": 85, "0.75 eV": 68, "1 eV": 59, "1.25 eV": 52, "1.5 eV": 44, "2 eV": 33, "3 eV": 22, "5 eV": 11}, "plasmonic_quality_−ε1/ε2_at_633_nm": 0.03, "colour_CIELAB": {"L*": 82, "a*": 1, "b*": 1, "C*": 1}, "sunlight_absorbed_by_an_opaque_piece_percent": 37, "daylight_through_a_10_nm_film_percent": 14, "width_of_hyperbolic_range_eV": 0.0, "absorption_of_a_small_sphere_in_water_um2_per_um3": {"400 to 700 nm": 9.5, "700 to 1350 nm": 3.0}, "mean_interband_ε2_from_800_to_2500_nm": 59}, "structure": {"cell": {"a": 10.343, "c": 4.869}, "sites": [["Nb", "8f", 0.3584, 0, 0], ["Nb", "8i", 0.0932, 0.0932, 0.2401], ["Nb", "8i", 0.1996, 0.1996, 0.7167], ["S", "8g", 0.2894, 0, 0.5]], "relaxed_in": "r²SCAN", "starting_structure": "a guess, made by putting other elements into another crystal's structure, and relaxing or resizing it with learned potentials"}, "ground_state": {"method": "r²SCAN", "program": "dft", "energy_above_hull_meV_per_atom": 49, "magnetic_order": "none"}, "notes_on_the_results": {"notes": ["The free electrons' plasma energy is 2.20 eV (1.9 across c and 2.8 along c). The plasmon is given for light polarised along c, where the crystal conducts best. That polarisation's ε₁ first rises through zero at 0.28 eV, but with an ε₂ of 124 that is too damped to count as a plasmon. The lowest zero that is sharp, or has little loss, is the plasmon at 22.10 eV.", "For light polarised along c, the ε₂ of the transitions between bands is already over 1 at 0.3 eV, the lowest energy that is looked at, so no onset is given. A clear window, in which it stays under 1 just above the plasmon, is looked for only where the plasmon lies under 5 eV.", "The absorption of a small sphere of it in water has no strong, clear peak between 0.5 and 5 eV, but rises to 49 μm² per μm³ by 5 eV. The sphere's plasmon needs ε₁ near −3.5 and a small ε₂.", "From 2.15 eV to 2.38 eV, ε₁ is negative for one polarisation and positive for another, and that is the widest of several such stretches. But to count as hyperbolic it has to be larger in size than ε₂ in both, and no such range is 0.05 eV wide. Within that stretch it comes nearest at 2.24 eV, where ε is 0.73 + 28i across c and −2.5 + 34i along c."]}, "run_times": {"this_property": ["r²SCAN single point with independent-particle optics (16 atoms, 320 k-points, 138 empty bands, k·p interpolation between the k-points): 96 min on 4 vCPUs (AMD EPYC)."]}}